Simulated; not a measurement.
{"formula": "Ti3O5", "space_group": "C2/c", "property": "core-level shift in X-ray photoemission", "of": {"line": "Ti 2p", "reference": "titanium, in space group 194"}, "method": {"name": "r²SCAN without a U or spin–orbit coupling, with a core electron lifted to the Fermi level on one atom in a supercell of 64 atoms, and the valence electrons relaxed (ΔSCF), with collinear spins in the supercells of both the crystal and the reference. Our own script subtracts the reference crystal's result", "program": "VASP 6.6.1", "known_error": "Our only tests on magnets were ten lines of Fe, Co, Ni, NiO, Co₃Sn₂S₂, CuBi₂O₄ and VN (to which r²SCAN gives moments), of which divalent Cu's lay 1.5 eV below the measured one, and the others from 0.7 below to 0.4 above, while in ionic oxides without moments most lines were about 1 eV too high. Those tests allowed no spin in the references, or in crystals without moments."}, "notes": ["The sites of Ti are numbered as the structure lists them, and a value without a site is the mean over its atoms.", "A positive shift is a higher binding energy than the reference's. The initial-state part is from the level's depth in the ground state, and the screening part is positive where the hole is screened less well than in the reference. Satellites, vibrations and surfaces are left out.", "The reference was calculated at its measured structure.", "The remaining notes are on the crystal's structure and ground state.", "A real form can lie above another if it is made at high pressure or temperature. DFT can also misrank two forms, as r²SCAN puts rutile above anatase, and hcp Co above bcc.", "r²SCAN+U can choose the wrong magnetic order, or give one to a crystal that really has none.", "A U can give moments to a compound with one d electron that really has none, as it does the metal SrVO₃, and VO₂, whose ions really pair."], "caution": "Some of these results are doubtful; see the notes after them.", "structure": {"cell": {"a": 10.406, "b": 5.056, "c": 7.191, "beta": 112.79}, "sites": [["Ti", "4a", 0, 0, 0], ["Ti", "8f", 0.1324, 0.4899, 0.227], ["O", "4e", 0, 0.1877, 0.25], ["O", "8f", 0.0744, 0.3348, 0.942], ["O", "8f", 0.1849, 0.1469, 0.6538]], "relaxed_in": "r²SCAN+U (U = 1.4 eV on Ti)", "starting_structure": "a measured one from the Crystallography Open Database"}, "values": {"binding_energy_from_the_fermi_level_eV": 454.6, "binding_energy_shift_eV": 0.8, "initial_state_part_eV": 1.78, "screening_part_eV": -0.99, "binding_energy_from_the_fermi_level_by_site_eV": {"Ti1": 454.79, "Ti2": 454.5}, "binding_energy_shift_by_site_eV": {"Ti1": 0.99, "Ti2": 0.7}, "initial_state_part_by_site_eV": {"Ti1": 2.19, "Ti2": 1.58}, "screening_part_by_site_eV": {"Ti1": -1.2, "Ti2": -0.88}, "counted_from": "the Fermi level", "reference_counted_from": "the Fermi level"}, "ground_state": {"method": "r²SCAN+U", "program": "our DFT code", "energy_above_hull_meV_per_atom": 14, "magnetic_order": "ferromagnetic", "kind_of_order_is_decided_in_this_method": false}, "notes_on_the_results": {"notes": ["The spins were started in the crystal's ferromagnetic order, but without its U. The calculated moment on Ti, if it is real, would split the line into a multiplet. That is left out, since the level is averaged over both spins, so a spectrum's tallest peak may lie elsewhere. The hole changes its atom's valence moment from 0.3 to 1.7 μB at Ti1 and from 0.5 to 1.7 μB at Ti2. A real line then has satellites, and this is the energy of its best screened part.", "A magnetic oxide or halide that has no gap here may be a false metal, whose orbitals can rearrange throughout the supercell once the hole lowers the symmetry, and so make the hole too cheap. A cell of 32 atoms gives the same cost within 0.1 eV, which shows no sign of such a rearrangement. It doesn't tell whether the real crystal has a gap.", "In the reference, the hole changes its atom's moment from 0.0 to 2.2 μB, which is part of the screening there.", "Its ground state has a gap, but any that it has in VASP's r²SCAN is too narrow to be told from none on this mesh, so it is treated as a metal.", "The level's depth is from the crystal's own cell, and the screening part from two runs of the supercell with the same settings, with the hole and without. There the hole's atom is a species of its own, and the others may have softer PAW files. In the reference, the hole's atom was started with 2 μB, which lasts only with the hole, and the energy with the hole was minimised directly, since mixing can lose that moment. A moment can lower a hole's energy by tenths of an eV, so this shift shouldn't be set beside one that was calculated without spin. No other start or filling of the orbitals was tried. With the hole, the reference's other atoms take moments of up to 0.4 μB, so its energy may depend somewhat on the supercell's size.", "The remaining notes are on the crystal's structure and ground state.", "The crystal lies 14 meV per atom above another structure of this formula, one from our own calculations in space group Cmc2_1.", "The magnetic order is undecided, since the lowest states are too close to rank with confidence."]}, "run_times": {"this_property": ["VASP, r²SCAN ground state with its core levels, 2 runs: 37 s (2 atoms, 6,776 k-points) and 12 min (16 atoms, 480 k-points, spin-polarised) on 16 vCPUs (AMD EPYC).", "VASP, r²SCAN ΔSCF core-level binding energy from a ground state and a core-hole run, 5 runs (spin-polarised): from 47 min (36 atoms, 4×4×4 k-mesh) to 4.6 h (64 atoms, 45 k-points) on 16 vCPUs, summing to 13 h.", "Together these used 206 vCPU-hours.", "Its runs, timed or not, include those on its reference."]}}